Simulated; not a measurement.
{"formula": "EuZn2Sn2", "space_group": "P2_1/m", "property": "Mössbauer parameters", "of": {"nucleus": "119Sn"}, "method": {"name": "r²SCAN", "program": "dft", "known_error": "In our tests its isomer shifts missed 27 measured ones by 0.12 mm/s on average, and its splittings were typically a quarter off, and too large for tin(II)."}, "notes": ["The parameters are for atoms at rest. Velocities are for the γ ray of 23.87 keV. The splitting has the sign of eQVzz, for the excited level's tabulated quadrupole moment Q of −132 mb (Stone, IAEA, INDC(NDS)-0833, 2021). A site's number counts its element's sites in the structure's order.", "The hyperfine field rests on the calculated magnetic order, leaves out its orbital and dipolar parts, and isn't given as a value. At Sb in Pd₂MnSb it was 15% too large (Phys. Rev. C 13, OSTI 7362589).", "The isomer shift is against CaSnO₃ or SnO₂, from the density at the nucleus by a straight line that is fitted to the measured shifts of 27 sites. How well it ranks similar crystals hasn't been tested.", "Spin–orbit coupling is left out, which can move the gradients at and beside Eu and Sn. In our tests it moved some heavy elements' by next to nothing, and Bi's in Bi₂Se₃ by over half.", "The gradients are those of the magnetic state, whose order, uneven filling of the orbitals or slight distortion can give a site a gradient or an asymmetry that the structure's symmetry forbids.", "Where the asymmetry is near 1, the signs and Vzz's axis say little.", "The remaining notes are on the crystal's structure and ground state.", "r²SCAN puts Eu's filled 4f levels too high, which narrows the gap of a compound of divalent Eu or closes it, and its volume can be 5% too small.", "r²SCAN can choose the wrong magnetic order in a metal."], "caution": "The crystal's structure or ground state is in some doubt; see the notes after the results.", "values": {"sites": {"Sn1": {"isomer_shift_mm_per_s": 1.76, "quadrupole_splitting_mm_per_s": 0.17, "Vzz_1e21_V_per_m2": -1.75, "asymmetry": 0.96, "Vzz_axis": "towards a neighbouring Zn", "contact_hyperfine_field_T": null}, "Sn2": {"isomer_shift_mm_per_s": 2.21, "quadrupole_splitting_mm_per_s": 1.39, "Vzz_1e21_V_per_m2": -16.7, "asymmetry": 0.21, "Vzz_axis": "along c", "contact_hyperfine_field_T": null}}, "mean_isomer_shift_mm_per_s": 1.99}, "structure": {"cell": {"a": 4.664, "b": 4.506, "c": 11.212, "beta": 90.95}, "sites": [["Eu", "2e", 0.2264, 0.25, 0.2474], ["Zn", "2e", 0.2501, 0.25, 0.6386], ["Zn", "2e", 0.7987, 0.25, 0.9978], ["Sn", "2e", 0.2976, 0.25, 0.8694], ["Sn", "2e", 0.7471, 0.25, 0.5032]], "relaxed_in": "r²SCAN", "starting_structure": "a calculated one from the Materials Project"}, "ground_state": {"method": "r²SCAN", "program": "dft", "energy_above_hull_meV_per_atom": 11, "magnetic_order": "antiferromagnetic", "kind_of_order_is_decided_in_this_method": false}, "notes_on_the_results": {"notes": ["At Sn1, a coarser mesh of k-points changes the quadrupole splitting by 0.01 mm/s.", "At Sn1 the calculation gives a contact hyperfine field of size 9.8 T.", "At Sn2 the calculation gives a contact hyperfine field of size 0.7 T.", "By Löwdin's projections, Sn1's valence shell holds 1.52 s and 3.66 p electrons, of which the p orbital along the axis of Vzz holds 1.23 electrons, and the two across it 1.22 each on average; Sn2's valence shell holds 1.56 s and 3.12 p electrons, of which the p orbital along the axis of Vzz holds 1.24 electrons, and the two across it 0.94 each on average. These counts move charge from anions to cations, so they compare only between sites with like neighbours, and to about 0.03 electron. In our tests such counts followed large changes of a gradient, but not always those of about 10%. In a few test crystals an s electron was worth about +3.6 mm/s of shift, and a p electron −0.4.", "The remaining notes are on the crystal's structure and ground state.", "The magnetic order is undecided, since the lowest states are too close to rank with confidence."]}, "run_times": {"this_property": ["r²SCAN single point with electric field gradients, 2 runs (20 atoms, spin-polarised): 73 s (216 k-points) and 2.1 min (392 k-points) on 16 vCPUs (AMD EPYC).", "r²SCAN single point (20 atoms, 216 k-points, spin-polarised): 83 s on 16 vCPUs (AMD EPYC).", "Together these used 75 vCPU-minutes."]}}